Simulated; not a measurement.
{"formula": "BaSr3Mg8", "space_group": "R3m", "property": "optical response and colour of a metal", "method": {"name": "r²SCAN", "program": "dft", "known_error": "In our tests on 21 metals, its reflectance near 633 nm missed the measured one by 4 percentage points in the median, but by 19 to 28 in copper, TiN and AuAl₂, and in an earlier test by 38 in VN."}, "notes": ["The spectrum is that of independent particles, without local fields or spin–orbit coupling. The free electrons' damping isn't calculated, but taken as 0.1 eV. The transitions between bands are smeared by 0.1 eV, and their lifetimes, which would smooth peaks and dips, are left out.", "A reflectance is a flat surface's at normal incidence, and the colour is that of its mirror reflection in daylight. They and ε are means over polarisations. The film is free-standing and has that mean ε, and the sunlight is AM1.5G. The sphere is far smaller than the wavelength, and a value for a range is a mean over photon energy. The dip is the lowest clear local minimum from 390 to 750 nm, and its place is only rough.", "The lowest plasmon is taken as the first energy at which ε₁ rises through zero with an ε₂ under 2, or under 5 if that zero is sharp. The strongest peak of energy loss can lie far higher. Over 8 eV ε₁ often grazes zero, so the plasmon can be many eV wide, and another zero could have counted. Its energy hasn't been tested against measurement."], "structure": {"cell": {"a": 6.482, "c": 31.766}, "sites": [["Ba", "3a", 0, 0, 0], ["Sr", "3a", 0, 0, 0.1252], ["Sr", "3a", 0, 0, 0.4996], ["Sr", "3a", 0, 0, 0.6242], ["Mg", "3a", 0, 0, 0.3119], ["Mg", "3a", 0, 0, 0.8125], ["Mg", "9b", 0.166, 0.834, 0.3967], ["Mg", "9b", 0.1674, 0.8326, 0.8946]], "relaxed_in": "r²SCAN", "starting_structure": "a calculated one from the Alexandria database"}, "values": {"unscreened_plasma_energy_of_free_electrons_eV": 3.47, "least_unscreened_plasma_energy_over_polarisations_eV": 3.38, "polarisation_of_plasmon_and_onset": "none, as they are those of the mean ε", "lowest_plasmon_eV": 9.35, "interband_onset_eV": null, "reflectance_percent": {"450 nm": 49, "550 nm": 73, "633 nm": 78, "650 nm": 78}, "permittivity_at_633_nm": {"ε1": -12, "ε2": 6.8}, "dip_in_reflectance": {"wavelength_nm": 460, "reflectance_percent": 48}, "interband_ε2": {"0.5 eV": 77, "0.75 eV": 55, "1 eV": 41, "1.25 eV": 20, "1.5 eV": 15, "2 eV": 6.2, "3 eV": 7.0, "5 eV": 2.1}, "plasmonic_quality_−ε1/ε2_at_633_nm": 1.8, "colour_CIELAB": {"L*": 88, "a*": 0, "b*": 19, "C*": 19}, "sunlight_absorbed_by_an_opaque_piece_percent": 26, "daylight_through_a_10_nm_film_percent": 51, "width_of_hyperbolic_range_eV": 0.0, "absorption_of_a_small_sphere_in_water_um2_per_um3": {"400 to 700 nm": 34, "700 to 1350 nm": 3.5}, "mean_interband_ε2_from_800_to_2500_nm": 39}, "ground_state": {"method": "r²SCAN", "program": "dft", "energy_above_hull_meV_per_atom": 7, "magnetic_order": "none"}, "notes_on_the_results": {"notes": ["The free electrons' plasma energy is 3.47 eV (3.5 across c and 3.4 along c). With the transitions between bands, the lowest plasmon lies at 9.35 eV, where the mean ε₁ rises through zero and ε₂, with the free electrons' part, is 0.20.", "Up to 8 eV, the mean ε₂ of the transitions between bands has a local peak of 7.6 at 2.9 eV. It is already over 1 at 0.3 eV, the lowest energy that is looked at, so no onset is given. A clear window, in which it stays under 1 just above the plasmon, is looked for only where the plasmon lies under 5 eV.", "Between 0.5 and 5 eV, a small sphere of it in water absorbs with its most prominent peak at 3.86 eV, where its cross-section for each volume is 154 μm² per μm³ and ε is −3.4 + 2.7i. By 5 eV that cross-section has risen further, to 213. The sphere's plasmon needs ε₁ near −3.5 and a small ε₂."]}, "run_times": {"this_property": ["r²SCAN single point with independent-particle optics (12 atoms, 196 k-points, 186 bands, k·p interpolation between the k-points): 2.7 min on 4 vCPUs (AMD EPYC)."]}}